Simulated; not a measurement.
{"formula": "C11H11BrN2O2", "space_group": "P2_1", "property": "effective masses", "method": {"name": "r²SCAN+rVV10 without spin–orbit coupling or phonons, as the bare bands' conductivity masses, averaged over each edge's carriers at 300 K", "program": "The DFT code and BoltzTraP2 26.3.1"}, "notes": ["A carrier's mass is the harmonic mean over directions.", "The distance to the next band is the least at one k-point, among the states within 0.1 eV of the edge.", "Coordinates of k are in the reciprocal axes of the conventional cell.", "The remaining notes are on the crystal's structure and ground state.", "In a crystal of molecules, the gap in r²SCAN+rVV10 was typically 35 to 45% narrower than by G₀W₀ in our tests."], "caution": "Some of these results are doubtful; see the notes after them.", "structure": {"cell": {"a": 4.878, "b": 11.568, "c": 9.77, "beta": 95.79}, "sites": [["C", "2a", 0.0044, 0.0122, 0.1786], ["C", "2a", 0.102, 0.2007, 0.098], ["C", "2a", 0.1665, 0.1112, 0.1902], ["C", "2a", 0.118, 0.691, 1.0035], ["C", "2a", 0.2137, 0.5, 0.9228], ["C", "2a", 0.2387, 0.5312, 0.3491], ["C", "2a", 0.3092, 0.4068, 0.4038], ["C", "2a", 0.275, 0.5906, 0.0155], ["C", "2a", 0.3563, 0.6219, 0.4511], ["C", "2a", 0.5042, 0.403, 0.2919], ["C", "2a", 0.4958, 0.0769, 0.8699], ["H", "2a", -0.0281, 0.6523, 0.5104], ["H", "2a", 0.0224, 0.5463, 0.313], ["H", "2a", 0.138, 0.3466, 0.3866], ["H", "2a", 0.2249, 0.2787, 0.1061], ["H", "2a", 0.1676, 0.7619, 0.074], ["H", "2a", 0.3381, 0.4221, 0.9289], ["H", "2a", 0.2444, 0.724, 0.6071], ["H", "2a", 0.3358, 0.1188, 0.2703], ["H", "2a", 0.3191, 0.0326, 0.9066], ["H", "2a", 0.4056, 0.4004, 0.5089], ["H", "2a", 0.4265, 0.1612, 0.829], ["O", "2a", 0.394, 0.1425, 0.5363], ["O", "2a", 0.3247, 0.8355, 0.7445], ["N", "2a", 0.1767, 0.6702, 0.5276], ["N", "2a", 0.4182, 0.5072, 0.2411], ["Br", "2a", 0.0798, 0.8904, 0.3085]], "relaxed_in": "r²SCAN+rVV10", "starting_structure": "a measured one from the Crystallography Open Database"}, "values": {"electron_mass_mₑ": 2.5, "electron_masses_by_direction_mₑ": {"along a": 1.0, "along b": 5.8, "normal to the ab plane": 24}, "electron_density_of_states_mass_mₑ": 3.2, "effective_density_of_conduction_states_at_300_K_per_cm3": 1.5e+20, "conduction_bottom_at": "zone-boundary point k = (0, 0, 0.5)", "distance_to_the_next_conduction_band_eV": 0.0, "hole_mass_mₑ": 6.9, "hole_masses_by_direction_mₑ": {"at 4° from c": 4.3, "along b": 8.2, "at 4° from the normal to the bc plane": 12}, "hole_density_of_states_mass_mₑ": 8.3, "effective_density_of_valence_states_at_300_K_per_cm3": 6e+20, "valence_top_at": "Γ", "distance_to_the_next_valence_band_eV": 0.0}, "ground_state": {"method": "r²SCAN+rVV10", "program": "dft", "energy_above_hull_meV_per_atom": 245, "magnetic_order": "none"}, "notes_on_the_results": {"notes": ["The remaining notes are on the crystal's structure and ground state.", "The crystal's relaxation moved far from the starting structure.", "Its volume ends 5% smaller and its cell's b ends 9% shorter than in the measured structure from which it began. The calculation leaves out thermal and zero-point expansion."], "on_the_method": {"known_error": "We have no test on crystals of molecules or on bands as narrow as its holes', whose masses depend strongly on the functional, and whose real carriers often hop as small polarons."}}, "run_times": {"this_property": ["r²SCAN+rVV10 single point with band energies, 5 runs (54 atoms, 20 k-points): from 15 s (bands at 38 k-points) to 2.1 min (bands at 320 k-points) on 16 vCPUs (AMD EPYC), summing to 5.2 min.", "BoltzTraP2, band interpolation and Boltzmann transport (54 atoms, 9 bands, 428 irreducible k-points): 7 s on 4 vCPUs (AMD EPYC).", "Together these used 83 vCPU-minutes."]}}